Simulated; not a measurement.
{"formula": "Ca2Au2Pb", "space_group": "P4/mbm", "property": "surface energy and work function", "of": {"face": "(1 0 0)", "termination": "half a plane of Pb, with Au at 0.99 Å beneath it as cut"}, "method": {"name": "r²SCAN on a slab", "program": "dft", "known_error": "In our r²SCAN tests, work functions were 0.2 eV too low on average and up to 0.7 (37 faces of 16 crystals), and five elements' mean surface energies within 21% of measurement; compounds' are untested."}, "notes": ["The surface stress is rough: in our test on one face of a metal, it went from 0.8 to 1.9 N/m with the mesh and the thickness.", "The cut leaves half of one plane on each side, and a face that ends in a whole plane can have very different values.", "The cut breaks 13.0 Ca–Au (3.09 Å), 13.0 Ca–Pb (3.54 Å), 6.5 Au–Pb (3.21 Å) and 3.2 Au–Au (2.81 Å) bonds per nm², for the two new faces together.", "The slab is bare and stoichiometric. A learned potential (PET-OMat) chose its cut and starting positions, from which r²SCAN relaxed it. A reconstruction may have been missed, and no other thickness was tried.", "The values leave out spin–orbit coupling."], "values": {"surface_energy_J_per_m2": 0.81, "work_function_eV": 3.85, "tensile_surface_stress_averaged_over_directions_N_per_m": 1.3, "outer_atoms_move_out_from_slab_middle_A": {"Pb": -0.2}}, "structure": {"cell": {"a": 8.086, "c": 3.808}, "sites": [["Ca", "4g", 0.1738, 0.6738, 0], ["Au", "4h", 0.3771, 0.8771, 0.5], ["Pb", "2b", 0, 0, 0.5]], "relaxed_in": "r²SCAN", "starting_structure": "a measured one from the Crystallography Open Database", "slab": {"atoms": 40, "thickness_A": 16.2, "surface_cell": {"a": 3.81, "b": 16.17, "gamma": 90.0}}}, "ground_state": {"method": "r²SCAN", "program": "dft", "energy_above_hull_meV_per_atom": 0, "magnetic_order": "none"}, "notes_on_the_results": {"notes": ["Another cut of this face gives 0.82 J/m², as the mean of its two sides."]}, "run_times": {"this_property": ["The learned potential PET-OMat, first guess at the structure, which DFT may not use (10 atoms): 9 s on 4 vCPUs (Intel Xeon).", "The learned potential PET-OMat, screening and relaxations of candidate slabs, 3 runs (at most 112 atoms): from 39 s (1 face) to 3.7 min (10 faces) on 16 vCPUs (AMD EPYC), summing to 6.2 min.", "r²SCAN relaxation in a fixed cell (40 atoms, 20 k-points, cell with vacuum, 6 steps): 85 s on 16 vCPUs (Intel Xeon).", "r²SCAN single point (40 atoms, 35 k-points, cell with vacuum): 4 s on one H100 GPU.", "r²SCAN single point (10 atoms, 840 k-points): 1.9 min on 4 vCPUs (Intel Xeon 6975P-C).", "r²SCAN relaxation in a fixed cell, 5 runs (cell with vacuum): from 45 s (20 atoms, 50 k-points, 5 steps) to 2.3 min (60 atoms, 20 k-points, 5 steps) on 16 vCPUs (AMD EPYC), summing to 7.3 min.", "r²SCAN single point, 9 runs: from 14 s (10 atoms, 945 k-points) to 2.0 min (60 atoms, 40 k-points, cell with vacuum) on 16 vCPUs (AMD EPYC), summing to 8.0 min.", "Together these used 6.3 vCPU-hours and 4 s of an H100.", "These runs were for 6 cuts of its faces together."]}}